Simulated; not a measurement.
{"formula": "AgInS2", "space_group": "Pna2_1", "property": "vacancy", "of": {"defect": "S vacancy", "site": ["S", "4a", 0.0719, 0.6217, 0.3637], "charge": 0}, "method": {"name": "r²SCAN supercell, relaxed in a fixed cell", "program": "dft", "known_error": "In 25 pure metals the vacancy's energy was 0.3 eV from the measured one on average and up to 1.1 eV off, and five vacancies other than O's in compounds with a gap were 0.2 to 1.1 eV too low; no alloy or metallic compound was checked, and of magnetic compounds only two oxides, whose O vacancies were 0.3 and 0.9 eV too high."}, "notes": ["It is in a supercell of 64 atoms that repeats every 12.8 Å.", "In the compound the chemical potential of S is at most its element's, and wherever it is lower, the vacancy costs less by as much.", "Only the neutral defect was calculated, though in a crystal with a gap a charged one may cost less.", "An element's sites are numbered in the order in which the structure lists them.", "The remaining notes are on the crystal's structure and ground state.", "r²SCAN puts Cu's and Ag's filled d levels too high, so such a compound's gap is typically 0.6 to 1.1 eV too narrow, and can close."], "structure": {"cell": {"a": 7.049, "b": 8.297, "c": 6.744}, "sites": [["Ag", "4a", 0.0883, 0.124, 0], ["In", "4a", 0.0771, 0.6258, -0.0046], ["S", "4a", 0.0719, 0.6217, 0.3637], ["S", "4a", 0.0892, 0.1285, 0.3786]], "relaxed_in": "r²SCAN", "starting_structure": "a measured one from the Crystallography Open Database"}, "values": {"formation_energy_with_its_atom_put_in_its_element_eV": 2.11, "the_same_with_no_atom_moved_eV": 3.16, "element_as": "orthorhombic S₈ (space group Fddd)", "change_of_net_moment_muB": 0.0}, "ground_state": {"method": "r²SCAN", "program": "dft", "energy_above_hull_meV_per_atom": 0, "magnetic_order": "none"}, "notes_on_the_results": {"notes": ["Of the sites that DFT relaxed, the cheapest is S1.", "Relaxing moves the nearest atoms: 2 In by 0.41 Å inwards on average; 2 Ag by 0.86 Å inwards on average. The distances that shorten by 0.4 Å or more, to under 3.6 Å, are 1 Ag–Ag from 4.10 to 2.81 Å, 1 Ag–In from 4.02 to 2.97 Å, 3 Ag–In from 4.15 to 3.07 Å and 1 In–In from 4.11 to 3.54 Å.", "The crystal's gap in r²SCAN is 0.97 eV, and the vacancy leaves no level deep in it, and no free electrons or holes. Its filled levels lie in the valence band or near it, so any electrons that it frees lie that low, which doesn't rule out a deep donor.", "A learned potential (PET-OMat) gave DFT its first guesses. It also pushed the atoms around this vacancy to look for other minima, and the lowest that it reached in that way led DFT to the form that counts. Such a search can miss a still lower one. Also relaxed: S2 from its first guess, 0.02 eV higher (its largest move is Ag's 0.71 Å and its shortest new contact is In–In at 2.97 Å); S2 from a pushed guess, 0.05 eV higher (its largest move is Ag's 1.02 Å and its shortest new contact is Ag–In at 2.85 Å); S1 from its first guess, 0.06 eV higher (its largest move is In's 0.58 Å and its shortest new contact is In–In at 2.98 Å)."]}, "run_times": {"this_property": ["The learned potential PET-OMat, relaxations of a supercell with a vacancy (63 atoms, 2 defect positions): 46 s on 16 vCPUs (Intel Xeon).", "r²SCAN relaxation in a fixed cell, 6 runs (2×2×2 k-mesh): from 30 s (64 atoms, 5 steps) to 54 s (63 atoms, 8 steps) on 16 vCPUs (AMD EPYC), summing to 3.9 min.", "r²SCAN relaxation in a fixed cell (63 atoms, 2×2×2 k-mesh, 8 steps): 7 s on one H100 GPU.", "r²SCAN single point, 15 runs (63 atoms): from 26 s (2×2×2 k-mesh, spin-polarised) to 2.5 min (3×3×3 k-mesh) on 16 vCPUs, summing to 18 min.", "r²SCAN single point, 4 runs: from 14 s (16 atoms, 32 k-points) to 1.7 min (63 atoms, 2×2×2 k-mesh) on 4 vCPUs, summing to 3.8 min.", "r²SCAN single point (63 atoms, 2×2×2 k-mesh, spin-polarised): 4 s on one H100 GPU.", "Together these used 6.3 vCPU-hours and 11 s of an H100.", "Its runs, timed or not, include those on the perfect crystal, but not any shared ones behind its element's energy."]}}